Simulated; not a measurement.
{"material": "amorphous SiO₂", "defect": "Pt in place of Si", "method": "These results are calculated by density functional theory, in the hybrid HSE06 unless a key names another functional. The film is modelled by 6 periodic cells, with no surface, which were chosen from 12 for a low energy, a wide gap and few dangling bonds. First the learned potential PET-MAD-S 1.6 quenched them from the melt at about 80 K/ps, with springs to keep hot anions from pairing. r²SCAN then aged each by keeping whichever of over 100 local disturbances lowered it, and r²SCAN+rVV10 relaxed it to zero stress. Plain r²SCAN then relaxed its atoms once more. Each site is a random Si atom of a cell. The film only relaxes about the defect, and isn't melted or annealed with it, so an impurity that was there during growth may be bonded otherwise. Our plane-wave PAW DFT code relaxed each charge at fixed volume and spin, first in r²SCAN (500 eV) from distorted starts and from the neighbouring charges' structures, and then in HSE06 (450 eV) from the best of those, at the k-point (¼, ¼, ¼), with Γ too for the band edges. Spin–orbit coupling and zero-point motion are left out. Charged cells have Kumagai and Oba's correction, and vertical levels that of Gake et al., both in our own code, with the film's dielectric constants from perturbation theory in r²SCAN, at Γ in one to three of its cells.", "known_error": "In our tests, mostly on vacancies, H and main-group guests in oxides and nitrides, a site's thermodynamic level in HSE06 moved by 0.05 eV in VASP at the same structures (root mean square), by 0.2 in a cell four times as large, and by 0.2 with 60% more starts, which moved a mean of six sites by 0.1. Most hardly moved, and a few by 1 eV or more. Those starts moved HSE06's vertical levels by 0.4 eV, and formation energies in both HSE06 and r²SCAN by 0.2, apart from two sites in Si₃N₄. Where we compared them, HSE06's gaps of such cells lay from about 1.5 eV under measured ones (SiO₂ and AlN) to about 1 over (Nb₂O₅), so whether a level near an edge is in a real film's gap isn't settled.", "check_against_measurements": "In HSE06, eleven vertical levels in amorphous oxides were 0.9 eV from measured absorption, photoemission and detrapping energies (root mean square), which misses our bar of 0.6, though an absorption also has the attraction that these leave out. The error in a change was 1.2 eV, against 2.1 for predicting none. HSE06's thermodynamic levels in two silicate glasses failed against redox potentials in melts: under 80% of pairs were in order, and changes were worse than predicting none. A melt compensates each charge and these cells don't, and the errors follow the defect's charge, by about 1 eV for each unit.", "warnings": ["Some of these results are doubtful; see the notes after them."], "definitions": "A level is the Fermi level at which two relaxed charges are equal in energy, whatever barrier lies between them. A vertical level keeps the atoms of its first charge, and has no attraction between electron and hole. Each method's edges are its own highest filled and lowest empty levels of the same cell with nothing added. They can be tail states, and they and the film's own traps can lie on the miscoordinated atoms that a fast quench leaves. U is the level at which a charge gains an electron less that at which it loses one. It is given only at sites where every carrier is on or beside the defect, and the spin on the Pt changes in both steps with no bond between anions made or broken, so its mean needn't be the difference of the mean levels. A carrier counts as spread if under about half of it lies in a sphere of 15 atoms' volume. So small a cell can't hold a shallow, hydrogen-like state. A state with no unpaired electron is spin-restricted. Each method has its own state of each charge, which is the lowest that it found, except that one with a spread carrier has to be 0.7 eV lower to count, and one with a carrier trapped elsewhere 0.5 eV. Charges that weren't tried can be lower, as the film itself can trap further carriers. A bond is any contact within 0.45 Å of the covalent radii's sum that no third atom bridges at over 80°. Formation energies have the Fermi level at the method's own valence edge, and exchange atoms with fcc Pt and Si. They leave out what the glass itself gained, where undoing the defect shows a gain. If the Pt held all the change, its formal valence would be the charge plus 4. An atom's spin or share is that in its Voronoi cell.", "charges_tried": ["+1", "0", "−1", "−2"], "charges_left_out_as_too_large_for_the_cell": ["−3", "−4"], "site": "4 of 6", "place_angstrom": [3.82, 0.72, 2.11], "bonds_of_the_Si_that_was_there_in_r2scan": "O at 1.62, O at 1.62, O at 1.62, O at 1.63 Å", "the_host_cells_atoms_by_number_of_bonds_in_r2scan": {"O": {"2": 72}, "Si": {"4": 36}}, "structure_before_relaxing_made_from_the_r2scan_host": {"lattice_angstrom": [[11.41, 0.223, 0.147], [0.223, 12.046, -0.093], [0.147, -0.094, 12.041]], "positions_angstrom": {"O1": [6.45, 6.72, 9.76], "O2": [2.23, 5.91, 9.3], "O3": [4.02, 2.93, 5.45], "O4": [10.4, 8.56, 7.47], "O5": [5.74, 7.65, 3.22], "O6": [7.11, 5.96, 4.76], "O7": [0.32, 7.21, 5.34], "O8": [8.82, 6.35, 10.98], "O9": [1.37, 2.46, 5.57], "O10": [2.19, 7.84, 0.59], "O11": [10.82, 7.59, 9.81], "O12": [8.54, 3.82, 3.38], "O13": [9.56, 9.75, 0.67], "O14": [0.62, 6.13, 2.06], "O15": [2.11, 3.49, 10.1], "O16": [2.99, 0.72, 0.73], "O17": [9.32, 1.79, 11.4], "O18": [7.53, 3.39, 10.34], "O19": [2.1, 5.39, -0.1], "O20": [8.38, 8.29, 9.2], "O21": [4.98, 0.57, 4.84], "O22": [0.73, 9.84, 1.33], "O23": [10.17, 10.09, 9.67], "O24": [11.16, 5.97, 7.54], "O25": [3.62, 11.52, 2.97], "O26": [10.0, 3.88, 6.52], "O27": [7.49, 8.54, 4.92], "O28": [10.43, 8.42, 2.69], "O29": [8.2, 3.86, 0.78], "O30": [3.13, 5.92, 2.19], "O31": [2.86, -0.24, 10.22], "O32": [2.95, 11.1, 7.57], "O33": [11.42, 5.29, 10.76], "O34": [10.65, 7.32, 0.34], "O35": [8.27, 2.16, 5.46], "O36": [7.47, 8.48, 11.68], "O37": [3.11, 10.21, 0.08], "O38": [9.35, 5.94, 2.15], "O39": [6.85, 1.59, 12.06], "O40": [8.44, 2.44, 8.03], "O41": [0.8, 11.22, 8.96], "O42": [5.89, 10.27, 3.75], "O43": [2.76, 7.3, 4.4], "O44": [5.35, 11.64, 11.32], "O45": [9.19, 6.81, 5.99], "O46": [11.1, 11.71, 11.49], "O47": [2.26, 4.69, 4.49], "O48": [6.73, 4.58, 8.16], "O49": [2.59, 4.38, 7.09], "O50": [1.54, 11.88, 5.49], "O51": [7.61, 9.15, 2.22], "O52": [5.39, 0.44, 1.81], "O53": [3.8, 2.08, 2.99], "O54": [6.28, 2.6, 3.87], "O55": [11.81, 1.99, 10.95], "O56": [10.29, 11.2, 2.79], "O57": [11.46, 3.49, 8.66], "O58": [3.84, 10.42, 5.31], "O59": [6.74, 5.4, 2.25], "O60": [1.11, 9.35, 10.81], "O61": [11.14, 1.33, 4.03], "O62": [2.44, 7.03, 6.97], "O63": [10.72, 1.42, 1.46], "O64": [1.68, 9.3, 5.96], "O65": [4.7, 5.42, 4.09], "O66": [1.8, 1.4, 8.53], "O67": [9.22, 4.8, 8.84], "O68": [4.54, 5.96, 8.07], "O69": [8.6, 1.27, 3.06], "O70": [7.46, 11.13, 0.4], "O71": [6.77, 7.05, 7.12], "O72": [10.57, 1.37, 6.57], "Si73": [7.89, 2.45, 3.93], "Si74": [8.23, 4.77, 2.11], "Si75": [6.12, 0.23, 0.39], "Si76": [1.97, 6.35, 1.17], "Si77": [8.0, 2.65, 11.69], "Si78": [2.95, 5.78, 7.85], "Si79": [3.76, 11.54, 11.54], "Si80": [0.41, 1.15, 5.37], "Si81": [2.25, 11.88, 8.77], "Si82": [7.95, 3.77, 8.85], "Si83": [1.83, 7.72, 5.65], "Si84": [2.46, 10.69, 6.08], "Si85": [10.61, 7.2, 6.61], "Si86": [1.05, 2.46, 9.49], "Si87": [10.56, 6.99, 1.92], "Si88": [4.66, 11.19, 4.19], "Si89": [10.52, 4.55, 7.9], "Si90": [2.54, 3.59, 5.66], "Si91": [7.95, 9.63, 0.71], "Si92": [9.93, 8.66, 9.0], "Si93": [10.43, 6.55, 10.97], "Si94": [10.15, 0.79, 2.86], "Si95": [11.5, 10.68, 10.33], "Si96": [10.6, 9.87, 1.92], "Si97": [6.05, 6.09, 3.54], "Si98": [10.74, 1.23, 11.89], "Si99": [1.75, 9.32, 0.18], "Si100": [3.17, 5.84, 3.8], "Si101": [6.7, 8.92, 3.54], "Si102": [7.73, 7.46, 10.43], "Si103": [1.66, 4.98, 10.49], "Si104": [4.8, 2.09, 4.31], "Si105": [9.32, 2.41, 6.65], "Si106": [7.63, 7.13, 5.74], "Si107": [6.13, 6.09, 8.27], "Pt108": [3.82, 0.72, 2.11]}}, "gap_in_hse06_ev": 7.47, "gap_in_r2scan_ev": 6.37, "levels": [{"charges": "+1/0", "above_valence_edge_in_hse06_ev": 1.3, "below_conduction_edge_in_hse06_ev": 6.17, "above_valence_edge_in_r2scan_ev": 0.71}, {"charges": "0/−1", "above_valence_edge_in_hse06_ev": 3.48, "below_conduction_edge_in_hse06_ev": 3.99, "above_valence_edge_in_r2scan_ev": 2.73}, {"charges": "−1/−2", "above_valence_edge_in_hse06_ev": 5.2, "below_conduction_edge_in_hse06_ev": 2.27, "above_valence_edge_in_r2scan_ev": 4.51}], "vertical_levels": [{"from_charge": "+1", "to_charge": "0", "above_valence_edge_in_hse06_ev": 2.4, "below_conduction_edge_in_hse06_ev": 5.07}, {"from_charge": "0", "to_charge": "+1", "above_valence_edge_in_hse06_ev": 0.15, "below_conduction_edge_in_hse06_ev": 7.32}, {"from_charge": "0", "to_charge": "−1", "above_valence_edge_in_hse06_ev": 4.89, "below_conduction_edge_in_hse06_ev": 2.58}, {"from_charge": "−1", "to_charge": "0", "above_valence_edge_in_hse06_ev": 1.79, "below_conduction_edge_in_hse06_ev": 5.68}, {"from_charge": "−1", "to_charge": "−2", "above_valence_edge_in_hse06_ev": 6.29, "below_conduction_edge_in_hse06_ev": 1.19}, {"from_charge": "−2", "to_charge": "−1", "above_valence_edge_in_hse06_ev": 4.18, "below_conduction_edge_in_hse06_ev": 3.3}], "u_by_charge_in_hse06_ev": {"0": 2.18, "−1": 1.72}, "states_in_hse06": [{"charge": "+1", "unpaired_electrons": 1, "carriers": "on or beside the defect", "lowest_of_the_charges_tried_at_fermi_levels": "below 1.30 eV", "formation_energy_in_r2scan_ev": 9.21, "correction_included_in_hse06_ev": 0.6, "bonds_of_the_added_Pt": "O at 1.69, O at 1.82, O at 1.83 Å", "atoms_with_most_spin": [{"atom": "O25", "spin": 0.67, "from_the_added_atom_angstrom": 1.7, "bonds": "Pt at 1.69 Å"}, {"atom": "Pt108", "spin": 0.31}], "unpaired_electrons_tried_in_either_method": [1, 3, 5], "starts": {"HSE06": 3, "r²SCAN": 16}, "largest_force_ev_per_angstrom": 0.027, "relaxed_positions_of_atoms_that_moved_over_0.15_angstrom": {"O2": [2.32, 5.82, 9.19], "O3": [3.95, 2.86, 5.31], "O4": [10.07, 8.5, 7.45], "O5": [5.75, 7.6, 3.4], "O6": [7.06, 5.83, 4.88], "O7": [0.44, 7.35, 5.63], "O10": [2.28, 8.0, 0.67], "O11": [10.77, 7.74, 9.79], "O12": [8.68, 3.85, 3.42], "O15": [2.02, 3.46, 10.24], "O16": [2.72, 1.09, 0.0], "O17": [9.03, 1.35, 11.67], "O18": [7.38, 2.96, 10.55], "O19": [2.16, 5.58, -0.21], "O20": [8.29, 8.55, 9.46], "O21": [5.23, 0.73, 4.63], "O23": [10.3, 10.24, 9.46], "O24": [10.97, 5.96, 7.7], "O25": [1.83, 12.55, 2.55], "O26": [9.77, 3.9, 6.71], "O27": [7.53, 8.39, 5.12], "O29": [8.18, 3.72, 0.87], "O31": [3.32, -0.47, 9.82], "O32": [3.13, 11.47, 7.06], "O33": [11.46, 5.43, 10.67], "O36": [7.39, 8.4, 11.91], "O37": [2.91, 10.5, 0.08], "O38": [9.45, 5.89, 2.04], "O39": [6.65, 1.49, 12.75], "O40": [8.3, 2.27, 8.12], "O41": [1.21, 10.88, 8.75], "O42": [5.97, 10.18, 4.12], "O44": [5.31, 11.73, 11.62], "O45": [9.34, 6.66, 5.79], "O46": [11.38, 11.77, 11.23], "O47": [2.24, 4.6, 4.32], "O48": [6.73, 4.44, 8.51], "O49": [2.67, 4.46, 6.92], "O50": [1.27, 11.87, 5.33], "O51": [7.65, 9.06, 2.46], "O52": [5.03, -0.21, 2.28], "O53": [3.9, 2.42, 2.79], "O54": [6.32, 2.84, 3.76], "O55": [11.42, 2.2, 10.95], "O58": [3.56, 11.11, 4.33], "O61": [10.95, 1.49, 4.02], "O62": [2.67, 7.14, 6.99], "O63": [10.69, 1.26, 1.44], "O64": [2.15, 9.39, 5.72], "O66": [1.75, 1.3, 8.77], "O67": [9.23, 4.44, 9.19], "O68": [4.68, 5.9, 8.04], "O70": [7.29, 11.02, 0.75], "O71": [7.1, 6.79, 7.3], "Si75": [5.93, 0.07, 0.92], "Si77": [7.83, 2.37, 12.0], "Si78": [3.1, 5.8, 7.78], "Si79": [3.76, 11.59, 11.31], "Si80": [0.25, 1.23, 5.34], "Si81": [2.49, 11.83, 8.51], "Si82": [7.9, 3.5, 9.12], "Si83": [2.0, 7.78, 5.68], "Si84": [2.55, 10.94, 5.62], "Si88": [5.05, 11.42, 3.77], "Si89": [10.41, 4.49, 8.07], "Si91": [7.89, 9.54, 0.93], "Si92": [9.82, 8.78, 9.01], "Si95": [11.69, 10.64, 10.13], "Si98": [10.61, 1.13, 11.86], "Si101": [6.75, 8.81, 3.77], "Si102": [7.71, 7.52, 10.57], "Si104": [4.9, 2.24, 4.19], "Si105": [9.15, 2.4, 6.73], "Si106": [7.76, 6.93, 5.82], "Si107": [6.24, 5.98, 8.43], "Pt108": [2.75, 1.42, 1.8]}}, {"charge": "0", "unpaired_electrons": 2, "carriers": "on or beside the defect", "lowest_of_the_charges_tried_at_fermi_levels": "above 1.30 eV and below 3.48 eV", "formation_energy_in_r2scan_ev": 9.93, "bonds_of_the_added_Pt": "O at 1.73, O at 1.91, O at 1.93 Å", "atoms_with_most_spin": [{"atom": "O25", "spin": 0.94, "from_the_added_atom_angstrom": 1.7, "bonds": "Pt at 1.73 Å"}, {"atom": "Pt108", "spin": 0.83}, {"atom": "O16", "spin": 0.1, "from_the_added_atom_angstrom": 1.9, "bonds": "Si at 1.64, Pt at 1.93 Å"}], "other_minima": [{"uncorrected_energy_over_this_in_hse06_ev": 0.23, "unpaired_electrons": 0}], "unpaired_electrons_tried_in_either_method": [0, 2, 4], "starts": {"HSE06": 2, "r²SCAN": 15}, "largest_force_ev_per_angstrom": 0.03, "relaxed_positions_of_atoms_that_moved_over_0.15_angstrom": {"O2": [2.35, 5.83, 9.23], "O4": [10.06, 8.49, 7.46], "O5": [5.77, 7.63, 3.41], "O6": [7.07, 5.85, 4.88], "O7": [0.45, 7.33, 5.65], "O10": [2.24, 7.97, 0.65], "O11": [10.76, 7.73, 9.79], "O12": [8.69, 3.86, 3.43], "O13": [9.45, 9.83, 0.76], "O15": [2.04, 3.46, 10.25], "O16": [2.45, 1.02, -0.21], "O17": [9.04, 1.36, 11.68], "O18": [7.39, 2.96, 10.55], "O19": [2.15, 5.54, -0.17], "O20": [8.29, 8.54, 9.47], "O21": [5.19, 0.77, 4.62], "O23": [10.28, 10.23, 9.45], "O24": [10.98, 5.96, 7.72], "O25": [2.08, 12.68, 2.4], "O26": [9.82, 3.89, 6.72], "O27": [7.56, 8.4, 5.12], "O29": [8.16, 3.73, 0.87], "O31": [3.33, -0.6, 9.78], "O32": [3.13, 11.46, 7.05], "O33": [11.48, 5.43, 10.68], "O36": [7.4, 8.36, 11.93], "O37": [2.93, 10.43, 0.05], "O39": [6.65, 1.48, 12.75], "O40": [8.35, 2.25, 8.12], "O41": [1.17, 10.9, 8.72], "O42": [6.0, 10.22, 4.18], "O44": [5.2, 11.83, 11.63], "O45": [9.35, 6.65, 5.81], "O46": [11.36, 11.77, 11.21], "O48": [6.78, 4.44, 8.5], "O49": [2.65, 4.46, 6.97], "O50": [1.27, 11.85, 5.31], "O51": [7.62, 9.13, 2.45], "O52": [5.06, -0.25, 2.28], "O53": [3.97, 2.56, 2.85], "O54": [6.36, 2.86, 3.84], "O55": [11.4, 2.22, 10.93], "O57": [11.62, 3.48, 8.59], "O58": [3.57, 11.05, 4.34], "O61": [10.98, 1.5, 4.02], "O62": [2.68, 7.13, 7.01], "O63": [10.7, 1.28, 1.43], "O64": [2.14, 9.38, 5.74], "O66": [1.8, 1.28, 8.79], "O67": [9.27, 4.42, 9.21], "O68": [4.7, 5.88, 8.05], "O70": [7.22, 11.01, 0.63], "O71": [7.1, 6.81, 7.3], "Si75": [5.87, 0.07, 0.89], "Si77": [7.83, 2.37, 12.0], "Si78": [3.1, 5.79, 7.8], "Si79": [3.64, 11.63, 11.29], "Si81": [2.5, 11.79, 8.51], "Si82": [7.93, 3.49, 9.12], "Si83": [2.01, 7.78, 5.7], "Si84": [2.56, 10.93, 5.61], "Si88": [5.05, 11.45, 3.78], "Si89": [10.46, 4.47, 8.09], "Si91": [7.85, 9.57, 0.91], "Si92": [9.81, 8.77, 9.01], "Si95": [11.68, 10.65, 10.12], "Si101": [6.75, 8.86, 3.79], "Si102": [7.71, 7.5, 10.58], "Si104": [4.88, 2.3, 4.18], "Si106": [7.77, 6.95, 5.82], "Si107": [6.26, 5.97, 8.42], "Pt108": [2.9, 1.64, 1.57]}}, {"charge": "−1", "unpaired_electrons": 1, "carriers": "on or beside the defect", "lowest_of_the_charges_tried_at_fermi_levels": "above 3.48 eV and below 5.20 eV", "formation_energy_in_r2scan_ev": 12.66, "correction_included_in_hse06_ev": 0.24, "bonds_of_the_added_Pt": "O at 1.88, O at 1.90, O at 1.91 Å", "atoms_with_most_spin": [{"atom": "Pt108", "spin": 0.59}, {"atom": "O16", "spin": 0.14, "from_the_added_atom_angstrom": 1.9, "bonds": "Si at 1.63, Pt at 1.91 Å"}, {"atom": "O53", "spin": 0.14, "from_the_added_atom_angstrom": 1.9, "bonds": "Si at 1.63, Pt at 1.90 Å"}], "other_minima": [{"uncorrected_energy_over_this_in_hse06_ev": 0.23, "unpaired_electrons": 1}, {"uncorrected_energy_over_this_in_hse06_ev": 0.9, "unpaired_electrons": 3}], "unpaired_electrons_tried_in_either_method": [1, 3], "starts": {"HSE06": 3, "r²SCAN": 23}, "largest_force_ev_per_angstrom": 0.035, "relaxed_positions_of_atoms_that_moved_over_0.15_angstrom": {"O7": [0.41, 7.24, 5.48], "O16": [2.39, 0.78, 0.02], "O17": [9.12, 1.45, 11.57], "O18": [7.45, 3.09, 10.45], "O20": [8.36, 8.45, 9.29], "O21": [4.87, 0.66, 4.66], "O23": [10.28, 10.19, 9.56], "O24": [10.98, 5.98, 7.61], "O25": [3.21, 11.96, 2.72], "O26": [9.87, 3.89, 6.62], "O27": [7.33, 8.53, 4.95], "O31": [3.3, -0.62, 9.88], "O32": [3.12, 11.34, 7.18], "O39": [6.73, 1.59, 12.55], "O41": [1.12, 10.96, 8.82], "O42": [5.69, 10.19, 3.63], "O44": [5.25, 11.81, 11.64], "O45": [9.23, 6.88, 5.82], "O46": [11.34, 11.74, 11.32], "O48": [6.81, 4.54, 8.35], "O50": [1.32, 11.82, 5.41], "O52": [5.42, 0.1, 2.3], "O53": [3.76, 2.57, 3.03], "O55": [11.49, 2.17, 10.9], "O57": [11.61, 3.49, 8.56], "O58": [3.62, 10.69, 4.62], "O64": [1.92, 9.32, 5.95], "O66": [1.85, 1.29, 8.76], "O67": [9.29, 4.52, 9.08], "O71": [6.91, 6.93, 7.14], "Si75": [5.98, 0.19, 0.84], "Si77": [7.91, 2.46, 11.87], "Si79": [3.7, 11.53, 11.39], "Si81": [2.49, 11.77, 8.59], "Si82": [7.95, 3.6, 9.0], "Si84": [2.54, 10.81, 5.75], "Si88": [4.67, 11.5, 3.54], "Si95": [11.68, 10.64, 10.21], "Pt108": [2.95, 1.45, 1.73]}}, {"charge": "−2", "unpaired_electrons": 0, "carriers": "on or beside the defect", "lowest_of_the_charges_tried_at_fermi_levels": "above 5.20 eV", "formation_energy_in_r2scan_ev": 17.17, "correction_included_in_hse06_ev": 1.34, "bonds_of_the_added_Pt": "O at 1.94, O at 1.97, O at 2.01 Å", "other_minima": [{"uncorrected_energy_over_this_in_hse06_ev": 0.68, "unpaired_electrons": 2}], "unpaired_electrons_tried_in_either_method": [0, 2], "starts": {"HSE06": 2, "r²SCAN": 13}, "largest_force_ev_per_angstrom": 0.036, "relaxed_positions_of_atoms_that_moved_over_0.15_angstrom": {"O3": [4.11, 2.94, 5.58], "O16": [2.26, 0.7, -0.07], "O17": [9.14, 1.49, 11.55], "O18": [7.46, 3.13, 10.43], "O20": [8.38, 8.45, 9.26], "O21": [4.87, 0.64, 4.67], "O23": [10.3, 10.19, 9.55], "O24": [11.0, 5.98, 7.59], "O25": [3.29, 11.93, 2.59], "O27": [7.32, 8.55, 4.91], "O31": [3.35, -0.67, 9.86], "O32": [3.11, 11.33, 7.19], "O39": [6.73, 1.61, 12.5], "O41": [1.13, 10.98, 8.86], "O42": [5.63, 10.17, 3.58], "O44": [5.22, 11.8, 11.67], "O45": [9.22, 6.91, 5.83], "O46": [11.28, 11.73, 11.33], "O48": [6.83, 4.57, 8.33], "O50": [1.29, 11.8, 5.42], "O52": [5.54, 0.13, 2.34], "O53": [3.73, 2.58, 3.11], "O55": [11.49, 2.16, 10.88], "O57": [11.64, 3.49, 8.57], "O58": [3.61, 10.7, 4.62], "O64": [1.92, 9.31, 5.95], "O66": [1.89, 1.29, 8.76], "O67": [9.31, 4.53, 9.07], "Si75": [5.96, 0.22, 0.83], "Si77": [7.91, 2.48, 11.86], "Si79": [3.66, 11.53, 11.4], "Si81": [2.53, 11.76, 8.62], "Si82": [7.97, 3.62, 8.99], "Si84": [2.54, 10.81, 5.74], "Si88": [4.64, 11.53, 3.49], "Si95": [11.68, 10.65, 10.23], "Si101": [6.55, 8.93, 3.49], "Pt108": [2.99, 1.5, 1.63]}}], "notes_on_the_results": {"warnings": ["HSE06 often shares a hole between two O in silica, as at five of our six sites of Al there, where spin resonance finds it on one."]}}